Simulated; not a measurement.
{"formula": "YFe6Ge6", "space_group": "P6/mmm", "property": "magnetic moments under pressure", "method": {"name": "r²SCAN, from cells of slightly less and more volume with the shape and atoms relaxed, at 0 K", "program": "dft", "known_error": "In our tests of r²SCAN on three strongly magnetic metals, the net moment's fall with pressure was within 12% of the measured one in two of them, but three times too small in YFe₂, and in 29 crystals whose d ln m/d ln V was 1 or more, another meta-GGA found no magnetic order in half, and typically differed by a factor of two in the rest."}, "notes": ["The remaining notes are on the crystal's structure and ground state.", "r²SCAN puts the magnetic metals Cr, Fe and Co too low in energy beside many of their compounds, so one that has been made can seem unstable, most of all where that element is among its competing phases.", "r²SCAN can give a metal moments that are too large, or that the real one lacks, and can choose the wrong order."], "values": {"log_moment_slope_with_log_volume": 0.86, "hydrostatic_bulk_modulus_GPa": 127}, "structure": {"cell": {"a": 5.128, "c": 8.162}, "sites": [["Y", "1a", 0, 0, 0], ["Fe", "6i", 0.5, 0, 0.2506], ["Ge", "2c", "1/3", "2/3", 0], ["Ge", "2d", "1/3", "2/3", 0.5], ["Ge", "2e", 0, 0, 0.3464]], "relaxed_in": "r²SCAN", "starting_structure": "a guess, made by putting other elements into another crystal's structure, and relaxing or resizing it with learned potentials"}, "ground_state": {"method": "r²SCAN", "program": "dft", "energy_above_hull_meV_per_atom": 4, "magnetic_order": "antiferromagnetic"}, "notes_on_the_results": {"notes": ["With 2% less and more volume (steps of 0.02 in ln V), and the shape and atoms relaxed, in the same magnetic order, the pressure changes by +2.65 and −2.41 GPa, which is a bulk modulus of 127 GPa. Each 1% of volume changes a by 0.37% and c by 0.26%.", "The integral of the spin density's size, which is 1.31 μB per atom, changes by −1.74% when squeezed and by +1.69% when stretched, so d ln m/d ln V is 0.86."]}, "run_times": {"this_property": ["r²SCAN relaxation in a fixed cell, 5 runs (13 atoms, 600 k-points, spin-polarised): from 44 s to 75 s (both of those: 2 steps) on 16 vCPUs (Intel Xeon), summing to 4.9 min."]}}